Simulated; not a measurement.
{"formula": "Y2OCl3", "space_group": "C2/m", "property": "band gap", "method": {"name": "HSE06, without phonons or spin–orbit coupling, but for the values that name the coupling", "program": "dft", "known_error": "In our tests on 150 semiconductors to which it gave 1 to 4 eV, HSE06 missed the measured gap by 0.3 eV on average, and was up to about 1 eV too narrow in ionic ones."}, "notes": ["Coordinates of k are in the reciprocal axes of the conventional cell."], "caution": "The crystal's structure or ground state is in some doubt; see the notes after the results.", "structure": {"cell": {"a": 15.127, "b": 3.875, "c": 10.095, "beta": 118.39}, "sites": [["Y", "4i", 0.0862, 0, 0.4501], ["Y", "4i", 0.3665, 0, 0.2111], ["O", "4i", 0.0841, 0, 0.6725], ["Cl", "4i", 0.1615, 0, 0.0145], ["Cl", "4i", 0.2693, 0, 0.3848], ["Cl", "4i", 0.449, 0, 0.7686]], "relaxed_in": "r²SCAN+rVV10", "starting_structure": "a calculated one from the Alexandria database"}, "values": {"band_gap_eV": 1.72, "gap_type": "direct", "valence_top_at": "zone-boundary point k = (0, 0, 0.5)", "conduction_bottom_at": "zone-boundary point k = (0, 0, 0.5)", "least_direct_gap_eV": 1.72, "band_gap_with_spin_orbit_eV": 1.72}, "ground_state": {"method": "r²SCAN+rVV10", "program": "dft", "energy_above_hull_meV_per_atom": 0, "band_gap_eV": 1.37, "magnetic_order": "none"}, "notes_on_the_results": {"notes": ["Spin–orbit coupling doesn't change the gap in r²SCAN on this structure, and so is taken not to change HSE06's.", "The remaining notes are on the crystal's structure and ground state.", "The crystal's strongest bonds, judged by their lengths, formed layers before its relaxation, and now form a three-dimensional network."]}, "run_times": {"this_property": ["HSE06 single point with band energies (12 atoms, 81 k-points, bands at 6 k-points): 21 s on 16 vCPUs (AMD EPYC).", "r²SCAN single point, 2 runs (12 atoms): 13 s (48 k-points) and 29 s (160 k-points) on 4 vCPUs (Intel Xeon).", "r²SCAN single point with band energies (12 atoms, 48 k-points, bands at 98 k-points): 16 s on 16 vCPUs (Intel Xeon).", "r²SCAN single point with band energies, 2 runs (12 atoms, 48 k-points): 15 s (bands at 10 k-points) and 21 s (bands at 31 k-points) on 4 vCPUs (Intel Xeon).", "r²SCAN+SOC single point with band energies (12 atoms, 48 k-points, with a search for the band edges over many further k-points): 8 s on 16 vCPUs (AMD EPYC).", "Together these used 17 vCPU-minutes.", "Of these, the runs added for a study of the band edges with spin–orbit coupling (methods run: r²SCAN, r²SCAN+SOC) used 12 vCPU-minutes.", "A calculation may also rest on runs that weren't added for it."]}}